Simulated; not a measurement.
{"formula": "C12H15N3O4", "space_group": "P1", "property": "electric field gradients and quadrupole couplings", "method": {"name": "r²SCAN+rVV10", "program": "dft", "known_error": "In our tests on 74 crystals, 83 quadrupole couplings of various elements lay typically 10% from the measured ones, and within 25% four times in five, though small ones can be far off."}, "notes": ["The gradients are for atoms at rest. Vzz is the tensor's principal value of largest size. A coupling is the size of eQVzz/h, for the isotope's tabulated quadrupole moment Q (Stone, IAEA, INDC(NDS)-0833, 2021). A site's number counts its element's sites in the structure's order.", "Our tests had no ²H, and no ¹⁴N in a molecule. Where water or a CH₃, NH₃ or NH₄ group turns, a measured coupling is an average, and can be far smaller.", "The remaining notes are on the crystal's structure and ground state.", "In a crystal of molecules, the gap in r²SCAN+rVV10 was typically 35 to 45% narrower than by G₀W₀ in our tests."], "caution": "Some of these results are doubtful; see the notes after them.", "structure": {"cell": {"a": 8.209, "b": 8.656, "c": 9.584, "alpha": 65.34, "beta": 72.3, "gamma": 87.58}, "sites": [["C", "1a", 0, 0, 0], ["C", "1a", -0.0007, 0.0641, 0.7125], ["C", "1a", 0.0648, 0.6379, 0.7029], ["C", "1a", 0.0716, 0.9665, 0.8497], ["C", "1a", 0.1425, 0.4062, 0.2255], ["C", "1a", 0.1259, 0.1455, 0.9642], ["C", "1a", 0.183, 0.4899, 0.0514], ["C", "1a", 0.1909, 0.8343, 0.4348], ["C", "1a", 0.2144, 0.5632, 0.9061], ["C", "1a", 0.2172, 0.6503, 0.7436], ["C", "1a", 0.2948, 0.0928, 0.8845], ["C", "1a", 0.3545, 0.7547, 0.619], ["C", "1a", 0.4101, 0.3349, 0.6224], ["C", "1a", 0.4796, 0.1461, 0.3083], ["C", "1a", 0.4883, 0.9597, 0.3322], ["C", "1a", 0.529, 0.5554, 0.3458], ["C", "1a", 0.5368, 0.4577, 0.5038], ["C", "1a", 0.5398, 0.6371, 0.205], ["C", "1a", 0.5536, 0.7332, 0.0363], ["C", "1a", 0.571, 0.2612, 0.809], ["C", "1a", 0.667, 0.2074, 0.2678], ["C", "1a", 0.6867, 0.4767, 0.5459], ["C", "1a", 0.7031, 0.0206, 0.5385], ["C", "1a", 0.7343, 0.0441, 0.3659], ["H", "1a", 0.0214, 0.4443, 0.2836], ["H", "1a", 0.0486, 0.8298, 0.8849], ["H", "1a", 0.0634, 0.0311, 0.6114], ["H", "1a", 0.0636, 0.8787, 0.1994], ["H", "1a", 0.0973, 0.2642, 0.8775], ["H", "1a", 0.1307, 0.2669, 0.2705], ["H", "1a", 0.1268, 0.1613, 0.0707], ["H", "1a", 0.2415, 0.4418, 0.2644], ["H", "1a", 0.2912, 0.3095, 0.605], ["H", "1a", 0.3539, 0.0094, 0.973], ["H", "1a", 0.4, 0.1528, 0.4197], ["H", "1a", 0.4273, 0.2206, 0.2113], ["H", "1a", 0.4775, 0.7691, 0.6347], ["H", "1a", 0.4305, 0.7255, 0.0161], ["H", "1a", 0.482, 0.9442, 0.2268], ["H", "1a", 0.5702, 0.04, 0.5924], ["H", "1a", 0.6475, 0.6848, 0.9597], ["H", "1a", 0.5943, 0.868, 0.9951], ["H", "1a", 0.6789, 0.3081, 0.3054], ["H", "1a", 0.695, 0.2333, 0.0456], ["H", "1a", 0.7872, 0.1198, 0.5339], ["H", "1a", 0.812, 0.6735, 0.3286], ["H", "1a", 0.8399, 0.8245, 0.5898], ["H", "1a", 0.8277, 0.5156, 0.7803], ["H", "1a", 0.8706, 0.0395, 0.3085], ["H", "1a", 0.863, 0.0189, 0.7542], ["H", "1a", 0.8681, 0.0348, 0.0155], ["H", "1a", 0.9135, 0.615, 0.474], ["H", "1a", 0.9221, 0.4652, 0.93], ["H", "1a", 0.9133, 0.2889, 0.6831], ["O", "1a", 0.0241, 0.2445, 0.6546], ["O", "1a", 0.1849, 0.9283, 0.2973], ["O", "1a", 0.2557, 0.0088, 0.7973], ["O", "1a", 0.579, 0.1717, 0.9467], ["O", "1a", 0.6433, 0.9083, 0.3617], ["O", "1a", 0.7289, 0.8548, 0.6413], ["O", "1a", 0.7569, 0.2718, 0.1002], ["O", "1a", 1.005, 0.8495, 0.1371], ["N", "1a", 0.0566, 0.7261, 0.5528], ["N", "1a", 0.3427, 0.8436, 0.4691], ["N", "1a", 0.4266, 0.236, 0.7692], ["N", "1a", 0.698, 0.3819, 0.6941], ["N", "1a", 0.8197, 0.5864, 0.4367], ["N", "1a", 0.9247, 0.5411, 0.8152]], "relaxed_in": "r²SCAN+rVV10", "starting_structure": "a measured one from the Crystallography Open Database"}, "values": {"sites": {"C1": {"Vzz_1e21_V_per_m2": 3.26, "asymmetry": 0.32}, "C2": {"Vzz_1e21_V_per_m2": 3.52, "asymmetry": 0.14}, "C3": {"Vzz_1e21_V_per_m2": 3.19, "asymmetry": 0.37}, "C4": {"Vzz_1e21_V_per_m2": 4.31, "asymmetry": 0.08}, "C5": {"Vzz_1e21_V_per_m2": 1.46, "asymmetry": 0.23}, "C6": {"Vzz_1e21_V_per_m2": 0.93, "asymmetry": 0.82}, "C7": {"Vzz_1e21_V_per_m2": -2.53, "asymmetry": 0.4}, "C8": {"Vzz_1e21_V_per_m2": 2.19, "asymmetry": 0.98}, "C9": {"Vzz_1e21_V_per_m2": -1.49, "asymmetry": 0.22}, "C10": {"Vzz_1e21_V_per_m2": 0.72, "asymmetry": 0.9}, "C11": {"Vzz_1e21_V_per_m2": -4.14, "asymmetry": 0.71}, "C12": {"Vzz_1e21_V_per_m2": -3.51, "asymmetry": 0.79}, "C13": {"Vzz_1e21_V_per_m2": -3.51, "asymmetry": 0.8}, "C14": {"Vzz_1e21_V_per_m2": 0.93, "asymmetry": 0.87}, "C15": {"Vzz_1e21_V_per_m2": -4.02, "asymmetry": 0.71}, "C16": {"Vzz_1e21_V_per_m2": -1.44, "asymmetry": 0.23}, "C17": {"Vzz_1e21_V_per_m2": -0.82, "asymmetry": 0.58}, "C18": {"Vzz_1e21_V_per_m2": -2.6, "asymmetry": 0.36}, "C19": {"Vzz_1e21_V_per_m2": 1.54, "asymmetry": 0.08}, "C20": {"Vzz_1e21_V_per_m2": 2.24, "asymmetry": 0.97}, "C21": {"Vzz_1e21_V_per_m2": 3.21, "asymmetry": 0.44}, "C22": {"Vzz_1e21_V_per_m2": 3.26, "asymmetry": 0.31}, "C23": {"Vzz_1e21_V_per_m2": 3.35, "asymmetry": 0.18}, "C24": {"Vzz_1e21_V_per_m2": 4.16, "asymmetry": 0.04}, "H1": {"Vzz_1e21_V_per_m2": 2.73, "asymmetry": 0.02, "isotope": "2H", "quadrupole_coupling_size_MHz": 0.189, "highest_NQR_line_MHz": 0.143}, "H2": {"Vzz_1e21_V_per_m2": 2.65, "asymmetry": 0.05, "isotope": "2H", "quadrupole_coupling_size_MHz": 0.183, "highest_NQR_line_MHz": 0.14}, "H3": {"Vzz_1e21_V_per_m2": 2.67, "asymmetry": 0.07, "isotope": "2H", "quadrupole_coupling_size_MHz": 0.184, "highest_NQR_line_MHz": 0.142}, "H4": {"Vzz_1e21_V_per_m2": 3.3, "asymmetry": 0.19, "isotope": "2H", "quadrupole_coupling_size_MHz": 0.228, "highest_NQR_line_MHz": 0.182}, "H5": {"Vzz_1e21_V_per_m2": 2.77, "asymmetry": 0.03, "isotope": "2H", "quadrupole_coupling_size_MHz": 0.191, "highest_NQR_line_MHz": 0.145}, "H6": {"Vzz_1e21_V_per_m2": 2.73, "asymmetry": 0.03, "isotope": "2H", "quadrupole_coupling_size_MHz": 0.189, "highest_NQR_line_MHz": 0.143}, "H7": {"Vzz_1e21_V_per_m2": 2.82, "asymmetry": 0.02, "isotope": "2H", "quadrupole_coupling_size_MHz": 0.195, "highest_NQR_line_MHz": 0.147}, "H8": {"Vzz_1e21_V_per_m2": 2.73, "asymmetry": 0.03, "isotope": "2H", "quadrupole_coupling_size_MHz": 0.189, "highest_NQR_line_MHz": 0.143}, "H9": {"Vzz_1e21_V_per_m2": 2.58, "asymmetry": 0.08, "isotope": "2H", "quadrupole_coupling_size_MHz": 0.178, "highest_NQR_line_MHz": 0.137}, "H10": {"Vzz_1e21_V_per_m2": 2.62, "asymmetry": 0.03, "isotope": "2H", "quadrupole_coupling_size_MHz": 0.181, "highest_NQR_line_MHz": 0.137}, "H11": {"Vzz_1e21_V_per_m2": 2.74, "asymmetry": 0.02, "isotope": "2H", "quadrupole_coupling_size_MHz": 0.189, "highest_NQR_line_MHz": 0.143}, "H12": {"Vzz_1e21_V_per_m2": 2.79, "asymmetry": 0.01, "isotope": "2H", "quadrupole_coupling_size_MHz": 0.193, "highest_NQR_line_MHz": 0.145}, "H13": {"Vzz_1e21_V_per_m2": 2.61, "asymmetry": 0.07, "isotope": "2H", "quadrupole_coupling_size_MHz": 0.181, "highest_NQR_line_MHz": 0.138}, "H14": {"Vzz_1e21_V_per_m2": 2.71, "asymmetry": 0.04, "isotope": "2H", "quadrupole_coupling_size_MHz": 0.187, "highest_NQR_line_MHz": 0.142}, "H15": {"Vzz_1e21_V_per_m2": 2.62, "asymmetry": 0.05, "isotope": "2H", "quadrupole_coupling_size_MHz": 0.181, "highest_NQR_line_MHz": 0.138}, "H16": {"Vzz_1e21_V_per_m2": 2.62, "asymmetry": 0.06, "isotope": "2H", "quadrupole_coupling_size_MHz": 0.181, "highest_NQR_line_MHz": 0.139}, "H17": {"Vzz_1e21_V_per_m2": 2.75, "asymmetry": 0.02, "isotope": "2H", "quadrupole_coupling_size_MHz": 0.19, "highest_NQR_line_MHz": 0.143}, "H18": {"Vzz_1e21_V_per_m2": 2.7, "asymmetry": 0.03, "isotope": "2H", "quadrupole_coupling_size_MHz": 0.186, "highest_NQR_line_MHz": 0.141}, "H19": {"Vzz_1e21_V_per_m2": 2.68, "asymmetry": 0.07, "isotope": "2H", "quadrupole_coupling_size_MHz": 0.185, "highest_NQR_line_MHz": 0.142}, "H20": {"Vzz_1e21_V_per_m2": 3.27, "asymmetry": 0.19, "isotope": "2H", "quadrupole_coupling_size_MHz": 0.226, "highest_NQR_line_MHz": 0.18}, "H21": {"Vzz_1e21_V_per_m2": 2.57, "asymmetry": 0.07, "isotope": "2H", "quadrupole_coupling_size_MHz": 0.178, "highest_NQR_line_MHz": 0.136}, "H22": {"Vzz_1e21_V_per_m2": 3.35, "asymmetry": 0.15, "isotope": "2H", "quadrupole_coupling_size_MHz": 0.232, "highest_NQR_line_MHz": 0.182}, "H23": {"Vzz_1e21_V_per_m2": 3.55, "asymmetry": 0.16, "isotope": "2H", "quadrupole_coupling_size_MHz": 0.245, "highest_NQR_line_MHz": 0.194}, "H24": {"Vzz_1e21_V_per_m2": 3.32, "asymmetry": 0.18, "isotope": "2H", "quadrupole_coupling_size_MHz": 0.23, "highest_NQR_line_MHz": 0.183}, "H25": {"Vzz_1e21_V_per_m2": 2.64, "asymmetry": 0.06, "isotope": "2H", "quadrupole_coupling_size_MHz": 0.182, "highest_NQR_line_MHz": 0.139}, "H26": {"Vzz_1e21_V_per_m2": 2.65, "asymmetry": 0.07, "isotope": "2H", "quadrupole_coupling_size_MHz": 0.183, "highest_NQR_line_MHz": 0.14}, "H27": {"Vzz_1e21_V_per_m2": 2.65, "asymmetry": 0.06, "isotope": "2H", "quadrupole_coupling_size_MHz": 0.183, "highest_NQR_line_MHz": 0.14}, "H28": {"Vzz_1e21_V_per_m2": 3.16, "asymmetry": 0.18, "isotope": "2H", "quadrupole_coupling_size_MHz": 0.218, "highest_NQR_line_MHz": 0.173}, "H29": {"Vzz_1e21_V_per_m2": 3.39, "asymmetry": 0.13, "isotope": "2H", "quadrupole_coupling_size_MHz": 0.234, "highest_NQR_line_MHz": 0.183}, "H30": {"Vzz_1e21_V_per_m2": 3.5, "asymmetry": 0.17, "isotope": "2H", "quadrupole_coupling_size_MHz": 0.242, "highest_NQR_line_MHz": 0.192}, "O1": {"Vzz_1e21_V_per_m2": -16.5, "asymmetry": 0.99, "isotope": "17O", "quadrupole_coupling_size_MHz": 10.2, "highest_NQR_line_MHz": 2.71}, "O2": {"Vzz_1e21_V_per_m2": -13.3, "asymmetry": 0.61, "isotope": "17O", "quadrupole_coupling_size_MHz": 8.23, "highest_NQR_line_MHz": 2.32}, "O3": {"Vzz_1e21_V_per_m2": -18.4, "asymmetry": 0.97, "isotope": "17O", "quadrupole_coupling_size_MHz": 11.4, "highest_NQR_line_MHz": 3.03}, "O4": {"Vzz_1e21_V_per_m2": -13.1, "asymmetry": 0.66, "isotope": "17O", "quadrupole_coupling_size_MHz": 8.14, "highest_NQR_line_MHz": 2.28}, "O5": {"Vzz_1e21_V_per_m2": 18.4, "asymmetry": 0.93, "isotope": "17O", "quadrupole_coupling_size_MHz": 11.4, "highest_NQR_line_MHz": 3.05}, "O6": {"Vzz_1e21_V_per_m2": -16.8, "asymmetry": 0.96, "isotope": "17O", "quadrupole_coupling_size_MHz": 10.4, "highest_NQR_line_MHz": 2.77}, "O7": {"Vzz_1e21_V_per_m2": 16.5, "asymmetry": 0.99, "isotope": "17O", "quadrupole_coupling_size_MHz": 10.2, "highest_NQR_line_MHz": 2.7}, "O8": {"Vzz_1e21_V_per_m2": 16.3, "asymmetry": 0.96, "isotope": "17O", "quadrupole_coupling_size_MHz": 10.1, "highest_NQR_line_MHz": 2.69}, "N1": {"Vzz_1e21_V_per_m2": -5.84, "asymmetry": 0.92, "Vzz_axis": "at 60° to its shortest bond (to C)", "isotope": "14N", "quadrupole_coupling_size_MHz": 2.89, "highest_NQR_line_MHz": 2.83}, "N2": {"Vzz_1e21_V_per_m2": -5.97, "asymmetry": 0.05, "Vzz_axis": "at 90° to its shortest bond (to C)", "isotope": "14N", "quadrupole_coupling_size_MHz": 2.95, "highest_NQR_line_MHz": 2.25}, "N3": {"Vzz_1e21_V_per_m2": -6.32, "asymmetry": 0.0, "Vzz_axis": "at 88° to its shortest bond (to C)", "isotope": "14N", "quadrupole_coupling_size_MHz": 3.12, "highest_NQR_line_MHz": 2.35}, "N4": {"Vzz_1e21_V_per_m2": -5.89, "asymmetry": 0.94, "Vzz_axis": "at 60° to its shortest bond (to C)", "isotope": "14N", "quadrupole_coupling_size_MHz": 2.91, "highest_NQR_line_MHz": 2.87}, "N5": {"Vzz_1e21_V_per_m2": -5.94, "asymmetry": 0.42, "Vzz_axis": "at 83° to the line to its nearest atom, an H", "isotope": "14N", "quadrupole_coupling_size_MHz": 2.94, "highest_NQR_line_MHz": 2.51}, "N6": {"Vzz_1e21_V_per_m2": -6.35, "asymmetry": 0.37, "Vzz_axis": "at 84° to the line to its nearest atom, an H", "isotope": "14N", "quadrupole_coupling_size_MHz": 3.14, "highest_NQR_line_MHz": 2.64}}}, "ground_state": {"method": "r²SCAN+rVV10", "program": "dft", "energy_above_hull_meV_per_atom": 240, "magnetic_order": "none"}, "notes_on_the_results": {"notes": ["By Löwdin's projections, N2's p orbital along the axis of Vzz holds 1.49 electrons, and the two across it 1.20 each on average; N3's p orbital along the axis of Vzz holds 1.51 electrons, and the two across it 1.20 each on average; N6's p orbital along the axis of Vzz holds 1.62 electrons, and the two across it 1.29 each on average. These counts move charge from anions to cations, so they compare only between sites with like neighbours, and to about 0.03 electron. In our tests such counts followed large changes of a gradient, but not always those of about 10%.", "Where the asymmetry is near 1, Vzz's sign and axis say little.", "The remaining notes are on the crystal's structure and ground state.", "Its volume ends 7% smaller than in the measured structure from which it began. The calculation leaves out thermal and zero-point expansion."]}, "run_times": {"this_property": ["r²SCAN+rVV10 single point with electric field gradients (68 atoms, 80 k-points): 75 s on 16 vCPUs (Intel Xeon).", "r²SCAN+rVV10 single point (68 atoms, 80 k-points): 2.2 min on 16 vCPUs (Intel Xeon).", "Together these used 55 vCPU-minutes."]}}